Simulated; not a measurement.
{"formula": "WO3", "space_group": "Pbcn", "property": "Seebeck coefficient against doping and temperature", "of": {"carriers": "electrons"}, "method": {"name": "Boltzmann equation at a constant relaxation time, on r²SCAN's bands with spin–orbit coupling", "program": "The DFT code and BoltzTraP2 26.3.1"}, "notes": ["BoltzTraP2 interpolated the bands from 181 k-points that symmetry leaves distinct, and misses further points near the edges by about 2 meV.", "Each mass is that of one parabolic band with as many electrons and the same conductivity or Seebeck coefficient.", "While one sign of carrier conducts, the coefficient depends on how the relaxation time changes with energy, and not on its length. The second set of values has scattering in proportion to the density of states, which in doped crystals missed measurements by more, nearly always falling short, and sometimes had the wrong sign.", "The highest power factor is sought among the dopings of 10¹⁷ to 10²¹ per cm³ that give the coefficient the carriers' own sign, and leave the Fermi level within 0.5 eV of the gap.", "Doping only moves the Fermi level in the static crystal's bands, which is crude at 10²¹ per cm³. Phonon drag and polarons are left out, and whether the crystal can be so doped or so heated isn't calculated.", "The remaining notes are on the crystal's structure and ground state.", "A measured crystal that otherwise matches it is reported with a distortion to a lower symmetry, which the calculated one lacks.", "The gap in r²SCAN is typically 20 to 30% too narrow, by our tests."], "caution": "Some of these results are doubtful; see the notes after them.", "structure": {"cell": {"a": 7.338, "b": 7.769, "c": 7.58}, "sites": [["W", "8d", 0.2482, 0.2181, 0.0279], ["O", "8d", 0.0004, 0.2206, 0.9655], ["O", "8d", 0.2144, 0.2424, 0.2594], ["O", "8d", 0.2181, 0.4948, 0.0122]], "relaxed_in": "r²SCAN", "starting_structure": "a calculated one from the Materials Project"}, "values": {"net_doping_per_cm3": [1e+18, 1e+19, 1e+20, 1e+21], "seebeck_coefficient_microvolt_per_K": {"300 K": [-497, -306, -145, -26], "600 K": [-599, -402, -211, -57], "900 K": [-646, -448, -253, -86]}, "seebeck_coefficient_with_scattering_by_density_of_states_microvolt_per_K": {"300 K": [-397, -211, -94, -4], "600 K": [-531, -337, -168, -22], "900 K": [-595, -398, -210, -43]}, "seebeck_coefficient_by_axis_microvolt_per_K": {"a": {"300 K": [-498, -307, -146, -28], "600 K": [-601, -403, -212, -60], "900 K": [-648, -450, -255, -89]}, "b": {"300 K": [-412, -219, -66, -140], "600 K": [-546, -353, -198, -210], "900 K": [-731, -537, -373, -232]}, "c": {"300 K": [-502, -311, -147, -19], "600 K": [-599, -402, -210, -43], "900 K": [-640, -442, -246, -67]}}, "conductivity_over_relaxation_time_1e18_per_ohm_m_s": {"300 K": [0.06, 0.6, 5.9, 49], "600 K": [0.058, 0.57, 5.7, 49], "900 K": [0.055, 0.55, 5.4, 47]}, "conductivity_over_relaxation_time_by_axis_1e18_per_ohm_m_s": {"a": {"300 K": [0.098, 0.97, 9.6, 84], "600 K": [0.095, 0.94, 9.3, 83], "900 K": [0.091, 0.91, 9.0, 81]}, "b": {"300 K": [0.005, 0.045, 0.22, 2.1], "600 K": [0.0025, 0.024, 0.18, 4.0], "900 K": [0.0025, 0.025, 0.24, 5.9]}, "c": {"300 K": [0.077, 0.77, 7.8, 62], "600 K": [0.076, 0.75, 7.5, 59], "900 K": [0.071, 0.71, 7.0, 55]}}, "fermi_level_above_the_conduction_band_bottom_eV": {"300 K": [-0.07, -0.01, 0.07, 0.33], "600 K": [-0.22, -0.09, 0.04, 0.32], "900 K": [-0.38, -0.2, -0.01, 0.31]}, "conductivity_mass_in_electron_masses": {"300 K": [0.47, 0.47, 0.48, 0.57], "600 K": [0.49, 0.49, 0.5, 0.58], "900 K": [0.51, 0.51, 0.52, 0.6]}, "seebeck_mass_in_electron_masses": {"300 K": [1.0, 1.1, 1.3, 0.87], "600 K": [1.1, 1.1, 1.1, 0.96], "900 K": [1.1, 1.1, 1.1, 1.0]}, "highest_power_factor_over_relaxation_time_1e10_W_per_m_K2_s": {"300 K": 12, "600 K": 27, "900 K": 43}, "doping_at_that_power_factor_per_cm3": {"300 K": 1e+20, "600 K": 2e+20, "900 K": 3e+20}, "seebeck_coefficient_at_that_power_factor_microvolt_per_K": {"300 K": -133, "600 K": -160, "900 K": -160}, "gap_of_these_bands_eV": 1.94}, "ground_state": {"method": "r²SCAN", "program": "dft", "energy_above_hull_meV_per_atom": 0, "magnetic_order": "none"}, "notes_on_the_results": {"notes": ["The bands have a gap of 1.94 eV, against a gap of 2.01 eV without spin–orbit coupling.", "Within 0.3 eV of their bottom, the conduction bands have minima at Γ (one valley) and at the zone-boundary point k = (0, 0.5, 0) (one valley, 0.07 eV higher). Here k is in the reciprocal axes of the conventional cell. Valleys with a barrier of under 15 meV between them count as one.", "The values without an axis are for grains of all orientations side by side. It can conduct under 5% as well along b as it does at best, so the coefficient there is of little use."], "on_the_method": {"known_error": "In our only tests with gaps over 1 eV in r²SCAN, on three oxides and TiCoSb, whose gaps reach 2.2 eV, it fell short of all 14 measured coefficients, typically by a third."}}, "run_times": {"this_property": ["r²SCAN+SOC single point with band energies, 3 runs (32 atoms, 3×3×3 k-mesh): from 41 s (bands at 26 k-points) to 99 s (bands at 111 k-points) on 16 vCPUs (AMD EPYC), summing to 3.5 min.", "BoltzTraP2, band interpolation and Boltzmann transport (32 atoms, 30 bands, 181 irreducible k-points): 5 s on 4 vCPUs (AMD EPYC).", "BoltzTraP2, band interpolation and search for valleys (32 atoms, 30 bands, 181 irreducible k-points): 2 s on 4 vCPUs (AMD EPYC).", "Together these used 56 vCPU-minutes."]}}